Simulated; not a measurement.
{"formula": "RbKSiTe2Se", "space_group": "C2/m", "property": "Bader charges", "method": {"name": "r²SCAN+rVV10, with Bader's analysis of the density", "program": "our DFT code", "known_error": "In our tests on over 100 crystals, our DFT code's and VASP's mean charges of an element differed by 0.01 e in the median, and by about 0.3 e at most, in perchlorates, where our DFT code's match a calculation with all the electrons."}, "notes": ["Sites are numbered by element in the order of the structure's list, and are given only where an element's atoms differ by 0.05 e or more.", "A Bader charge is not an oxidation state: in a salt it's usually smaller, and in an alloy it also counts how the atoms share the space.", "Our own script averages the atoms' charges, and gives any maximum of the density on a bond between two like atoms of a non-metal or metalloid to those atoms.", "The values leave out spin–orbit coupling.", "The remaining notes are on the crystal's structure and ground state.", "Without spin–orbit coupling, a narrow gap in r²SCAN+rVV10 of a compound of Sb, Te, Hg or Tl can be too wide as well as too narrow."], "values": {"mean_charges_e": {"Rb": 0.81, "K": 0.82, "Si": 1.34, "Te": -0.83, "Se": -1.31}, "charges_of_unlike_sites_e": {"Te1": -0.76, "Te2": -0.9}, "mean_basin_volumes_Å3": {"Rb": 30.5, "K": 23.2, "Si": 13.8, "Te": 51.1, "Se": 46.1}}, "structure": {"cell": {"a": 13.838, "b": 7.406, "c": 10.177, "beta": 124.17}, "sites": [["Rb", "4i", 0.199, 0, 0.8387], ["K", "4i", 0.4177, 0, 0.6192], ["Si", "4i", 0.1294, 0, 0.1944], ["Te", "4g", 0, 0.2539, 0], ["Te", "4i", 0.116, 0, 0.4255], ["Se", "4i", 0.3047, 0, 0.2348]], "relaxed_in": "r²SCAN+rVV10", "starting_structure": "a calculated one from the Open Quantum Materials Database"}, "ground_state": {"method": "r²SCAN+rVV10", "program": "our DFT code", "energy_above_hull_meV_per_atom": 22, "magnetic_order": "none"}, "run_times": {"this_property": ["Our DFT code, r²SCAN+rVV10 single point with Bader charges (12 atoms, 100 k-points): 21 s on 16 vCPUs (Intel Xeon)."]}}